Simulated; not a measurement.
{"formula": "ScMgGa3", "space_group": "Cmcm", "property": "electric field gradients and quadrupole couplings", "method": {"name": "r²SCAN", "program": "dft", "known_error": "In our tests on 74 crystals, 83 quadrupole couplings of various elements lay typically 10% from the measured ones, and within 25% four times in five, though small ones can be far off."}, "notes": ["The gradients are for atoms at rest. Vzz is the tensor's principal value of largest size. A coupling is the size of eQVzz/h, for the isotope's tabulated quadrupole moment Q (Stone, IAEA, INDC(NDS)-0833, 2021). A site's number counts its element's sites in the structure's order."], "caution": "Some of these results are doubtful; see the notes after them.", "structure": {"cell": {"a": 3.36, "b": 25.492, "c": 4.21}, "sites": [["Sc", "4c", 0, 0.0733, 0.25], ["Mg", "4c", 0, 0.7864, 0.25], ["Ga", "4c", 0, 0.3781, 0.25], ["Ga", "4c", 0, 0.4755, 0.25], ["Ga", "4c", 0, 0.6772, 0.25]], "relaxed_in": "r²SCAN", "starting_structure": "a calculated one from the Alexandria database"}, "values": {"sites": {"Sc": {"Vzz_1e21_V_per_m2": -1.4, "asymmetry": 0.84, "isotope": "45Sc", "quadrupole_coupling_size_MHz": 7.44, "highest_NQR_line_MHz": 1.47}, "Mg": {"Vzz_1e21_V_per_m2": -0.49, "asymmetry": 0.69, "isotope": "25Mg", "quadrupole_coupling_size_MHz": 2.34, "highest_NQR_line_MHz": 0.651}, "Ga1": {"Vzz_1e21_V_per_m2": 3.67, "asymmetry": 0.82, "Vzz_axis": "along a", "isotope": "69Ga", "quadrupole_coupling_size_MHz": 15.2, "highest_NQR_line_MHz": 8.41}, "Ga2": {"Vzz_1e21_V_per_m2": 4.58, "asymmetry": 0.42, "Vzz_axis": "along a", "isotope": "69Ga", "quadrupole_coupling_size_MHz": 19.0, "highest_NQR_line_MHz": 9.76}, "Ga3": {"Vzz_1e21_V_per_m2": 6.4, "asymmetry": 0.32, "Vzz_axis": "along a", "isotope": "69Ga", "quadrupole_coupling_size_MHz": 26.5, "highest_NQR_line_MHz": 13.5}}}, "ground_state": {"method": "r²SCAN", "program": "dft", "energy_above_hull_meV_per_atom": 27, "magnetic_order": "none"}, "notes_on_the_results": {"notes": ["By Löwdin's projections, Ga1's p orbital along the axis of Vzz holds 0.83 electrons, and the two across it 0.83 each on average; Ga2's p orbital along the axis of Vzz holds 0.78 electrons, and the two across it 0.81 each on average; Ga3's p orbital along the axis of Vzz holds 0.87 electrons, and the two across it 1.02 each on average. These counts move charge from anions to cations, so they compare only between sites with like neighbours, and to about 0.03 electron. In our tests an imbalance of under 0.2 electron followed the gradient poorly.", "At Sc and Mg, a coarser mesh of k-points may change the gradient by up to a quarter, or by 0.04 × 10²¹ V/m² where it is small.", "Where the asymmetry is near 1, Vzz's sign and axis say little."]}, "run_times": {"this_property": ["r²SCAN single point with electric field gradients, 2 runs (10 atoms): 16 s (1,280 k-points) and 23 s (2,500 k-points) on 16 vCPUs (AMD EPYC).", "r²SCAN single point (10 atoms, 540 k-points): 38 s on 4 vCPUs (AMD EPYC).", "Together these used 13 vCPU-minutes."]}}